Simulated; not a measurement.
{"subject": "A step of wet etching: the B–O bond of B(OH)₂–OSi(OH)₃, attacked in water by HF, with 3 further water molecules", "context": "The cluster is a free molecule that stands for one site of borosilicate glass, with no lattice to hold it. The etchant is met in dilute HF. Clusters and etchants are crossed systematically, so this needn't be a workable etch, and one step's rate isn't a film's etch rate.", "cluster_smiles": "O[Si](O)(O)[O:2][B:1](O)O", "etchant_smiles": "[FH:3]", "numbered_atoms": "1 is the centre, 2 leaves it, and 3 or an atom like it attacks. Protons on N, O, S and halogens are free to move, so the names are of the starting forms.", "total_charge": 0, "method": {"search": "A learned potential (OrbMol-v2), with a correction for the solvent that we fitted to DFT, searched at random for the complexes, intermediates and saddles, with protons passing directly or by way of the other molecules. It kept only paths on which the named etchant breaks the named bond, though a water may bind the centre too, and which leave the cluster's other bonds whole. So an attack by another of the molecules, on another bond or on a capping group may be faster. Most of that search ran on a quicker network that we taught to copy the potential, which then refined the lowest. All structures are closed shells, so no path by way of radicals, or of the solid's own electrons and holes, was searched.", "structures_and_vibrations": "B3LYP-D4 in PySCF, in a C-PCM continuum of water with SMD's radii (but at least 2 Å for metals), then converged the lowest candidates, followed each saddle downhill to both its ends by relaxations in short steps, and gave the vibrations, by differences of its forces. Its basis is def2-SVP on H to F, and def2-TZVP on heavier atoms without the main groups' f functions, with diffuse functions on N, chalcogens and halogens. Every structure, vibration and energy here is from DFT or beyond. ", "energies": "Final energies are single points by PySCF, in the def2-TZVPD basis with density fitting, in SMD's continuum of water at 25 °C, with SMD18's radii for Br and I and at least 2 Å for each metal. Elements past Kr have def2's scalar-relativistic core potentials, and there is no other relativity, no spin–orbit coupling and no counterpoise correction. The second continuum is C-PCM, with 1.2 times the van der Waals radii (1.32 Å for H, and at least 2.4 Å for metals) and no surface tensions. The values in a vacuum are on the same structures. There most ions with two or more negative charges don't bind their last electrons, which only the basis holds in. CCSD(T) is a composite estimate of its basis limit in a vacuum, with ωB97M-V's solvation energy added: Hartree–Fock in quadruple zeta, MP2's correlation extrapolated from triple and quadruple zeta (both by PySCF), and Psi4's DLPNO-CCSD(T) less its local MP2 in triple zeta, with its normal cut-offs, but for a tight one on pairs and looser ones on triples. The bases are jun-cc-pV(n+d)Z for H, B to F and Al to Cl, cc-pwCVnZ for the d block, and aug-cc-pwCVnZ less its highest diffuse shell for the heavier p block, with core potentials from Cu on. The d block's outer cores and the heavier p block's d shells are correlated, and other cores are frozen. On 14 small reactions of ours, the local approximation was 0.014 eV (0.6% of their mean size) from canonical CCSD(T) on average, and at most 0.04 eV (3%), and bound every complex a little too weakly.", "charges_and_bond_orders": "Charges, Wiberg's bond orders (both in intrinsic atomic orbitals) and frontier levels are ωB97M-V's in SMD. Atoms are numbered by their lines in that point's own structure, and angles are in degrees.", "free_energies": "A free energy adds to each method's energy the zero-point and thermal terms of a rigid rotor and harmonic oscillator, with Grimme's free-rotor entropy for soft modes, at 1 mol/L. Each state is the lowest arrangement that was found for it, with no symmetry number or entropy of conformers, so values are for one bond. Changes of conformer and of hydrogen bonds, the moves of protons away from an intermediate's centre or within the reactants' and products' complexes, and a metal's uptake of water are all taken to be fast.", "barriers_and_rates": "The barrier is the largest rise in free energy along the path, from the separate reactants, their complex, or any intermediate that is reached before that rise's top. B3LYP-D4, with estimated thermal terms, judges which minima off the path are so reached. But where such a minimum seemed deep enough to raise the barrier, and its way in lay within about 30 kJ/mol of that top, ωB97M-V at 25 °C settles it for all methods. Every method's barrier is along the path that is lowest by ωB97M-V, which needn't be its own lowest. Rates are Eyring's, with no tunnelling or recrossing. The continuum is that of pure water at 25 °C at every temperature, which is a rough stand-in for a hot or concentrated bath, and its own entropy is counted in the energy. Bringing molecules together costs a gas's entropy here, so a barrier from the separate reactants probably grows too fast with temperature, by roughly 15 kJ/mol in 100 K, and these rates give no reliable activation energy."}, "known_errors": "These calculations missed their check against measurements, in every method. On 31 measured rates of molecules in water, ωB97M-V's barriers are 13 kJ/mol (17%) off on average, which is over a hundredfold in rate. It orders 49 of 53 clearly different pairs of molecules' rates rightly, but its differences are about as far off as the measured ones are large. Against 19 etch rates of Si, Ge and their compounds, each taken as one site's barrier, it's 27 kJ/mol (30%) off, and orders only 16 of 21 clear pairs rightly, so it doesn't predict selectivities. Its 22 activation energies are 30 kJ/mol (51%) too low on average. No molecule tested an oxidation, fluoride's attack on Si, or any bond of Si or Ge but Si–O, and nothing tested HfO₂, ZrO₂, a low-k film or any III–V compound but AlN. For four reactions of fluoroborates, ωB97M-V's barriers are 16 kJ/mol (17%) off on average. In our own tests, three new searches in place of the one, with an earlier and less thorough way of following them up, moved 102 barriers by 4 kJ/mol (6%) on average, 13 of them by over 10, and by at most 26. Converging and vibrating the structures again in a triple-zeta basis on every atom moved 21 smaller cases' barriers by 1.2 kJ/mol (1.4%) on average, and by at most 4. The forces leave out the grid's response. Adding it, on a finer grid, moved 34 structures' free energies by 0.3 kJ/mol on average (0.4% of a typical barrier), and by at most 3.", "separate_reactants": {"about": "The zero of every level is the cluster alone at 1 mol/L, and the etchant together with its waters at 1 mol/L, each in the continuum.", "cluster": {"centre": "B2", "centre's_charge": 0.99, "centre's_neighbours": [{"atoms": "B2–O4", "group": "O(Si), which leaves", "length_ang": 1.375, "bond_order": 0.94, "charge": -0.89, "hydrogen_bonds_accepted": 0}, {"atoms": "B2–O1", "group": "OH", "length_ang": 1.367, "bond_order": 1.01, "charge": -0.75, "hydrogen_bonds_accepted": 0, "angle_from_the_leaving_atom": 121}, {"atoms": "B2–O3", "group": "OH", "length_ang": 1.369, "bond_order": 1.0, "charge": -0.75, "hydrogen_bonds_accepted": 0, "angle_from_the_leaving_atom": 119}], "highest_filled_eV": -11.565, "lowest_empty_eV": 0.49}, "etchant_with_its_waters": {"molecules": "HF + 3 H₂O", "highest_filled_eV": -11.694}}, "mechanism": "associative: the centre takes a new group, and the bond breaks afterwards", "lowest_path_found": [{"point": "the reactants' complex", "molecules": "BSiH₅O₆ + HF + 3 H₂O", "free_energy_at_25_C_kJ_per_mol": {"ωB97M-V": 15.6, "PBE0-D3(BJ)": 11.0, "r²SCAN-D4": 10.0, "LC-ωPBE-D3(BJ)": 17.6, "CCSD(T)": 18.2, "ωB97M-V in C-PCM": 16.7}, "energy_without_thermal_terms_by_ωB97M-V_kJ_per_mol": -45.5, "centre": "B6", "centre's_charge": 0.97, "centre's_neighbours": [{"atoms": "B6–O5", "group": "O(Si), which leaves", "length_ang": 1.369, "bond_order": 0.95, "charge": -0.88, "hydrogen_bonds_accepted": 0}, {"atoms": "B6–O7", "group": "OH", "length_ang": 1.381, "bond_order": 0.96, "charge": -0.72, "hydrogen_bonds_accepted": 1, "angle_from_the_leaving_atom": 116}, {"atoms": "B6–O8", "group": "OH", "length_ang": 1.36, "bond_order": 1.05, "charge": -0.75, "hydrogen_bonds_accepted": 0, "angle_from_the_leaving_atom": 125}]}, {"point": "saddle 1", "what": "Between the two ends of its descents, B6–F9 forms and H21 moves from F9 to O11.", "unstable_mode_per_cm": "355i", "that_mode_mostly_changes": ["B6–F9", "F9–H21", "O11–H21"], "free_energy_at_25_C_kJ_per_mol": {"ωB97M-V": 50.6, "PBE0-D3(BJ)": 47.3, "r²SCAN-D4": 41.0, "LC-ωPBE-D3(BJ)": 52.5, "CCSD(T)": 60.1, "ωB97M-V in C-PCM": 50.1}, "energy_without_thermal_terms_by_ωB97M-V_kJ_per_mol": -11.4, "centre": "B6", "centre's_charge": 0.95, "centre's_neighbours": [{"atoms": "B6–O5", "group": "O(Si), which leaves", "length_ang": 1.394, "bond_order": 0.89, "charge": -0.88, "hydrogen_bonds_accepted": 0}, {"atoms": "B6–O7", "group": "OH", "length_ang": 1.391, "bond_order": 0.95, "charge": -0.77, "hydrogen_bonds_accepted": 0, "angle_from_the_leaving_atom": 119}, {"atoms": "B6–O8", "group": "OH", "length_ang": 1.401, "bond_order": 0.9, "charge": -0.74, "hydrogen_bonds_accepted": 1, "angle_from_the_leaving_atom": 117}, {"atoms": "B6–F9", "group": "F", "length_ang": 1.95, "bond_order": 0.27, "charge": -0.57, "hydrogen_bonds_accepted": 1, "angle_from_the_leaving_atom": 99}], "other_changing_bonds": [{"atoms": "F9–H21", "length_ang": 1.218, "bond_order": 0.34}, {"atoms": "O11–H21", "length_ang": 1.139, "bond_order": 0.49}]}, {"point": "intermediate 1", "what": "an adduct", "molecules": "BSiH₅O₆F⁻ + H₃O⁺ + 2 H₂O", "free_energy_at_25_C_kJ_per_mol": {"ωB97M-V": 22.0, "PBE0-D3(BJ)": 16.9, "r²SCAN-D4": 12.6, "LC-ωPBE-D3(BJ)": 20.7, "CCSD(T)": 28.9, "ωB97M-V in C-PCM": 27.5}, "energy_without_thermal_terms_by_ωB97M-V_kJ_per_mol": -48.4, "centre": "B6", "centre's_charge": 0.96, "centre's_neighbours": [{"atoms": "B6–O5", "group": "O(Si), which leaves", "length_ang": 1.453, "bond_order": 0.78, "charge": -0.91, "hydrogen_bonds_accepted": 0}, {"atoms": "B6–O7", "group": "OH", "length_ang": 1.46, "bond_order": 0.78, "charge": -0.77, "hydrogen_bonds_accepted": 1, "angle_from_the_leaving_atom": 110}, {"atoms": "B6–O8", "group": "OH", "length_ang": 1.488, "bond_order": 0.72, "charge": -0.74, "hydrogen_bonds_accepted": 1, "angle_from_the_leaving_atom": 113}, {"atoms": "B6–F9", "group": "F", "length_ang": 1.439, "bond_order": 0.7, "charge": -0.53, "hydrogen_bonds_accepted": 0, "angle_from_the_leaving_atom": 108}]}, {"point": "saddle 2", "what": "Between the two ends of its descents, H18 moves from O10 to O5.", "unstable_mode_per_cm": "391i", "that_mode_mostly_changes": ["O10–H18", "O5–H18"], "free_energy_at_25_C_kJ_per_mol": {"ωB97M-V": 28.9, "PBE0-D3(BJ)": 26.4, "r²SCAN-D4": 20.0, "LC-ωPBE-D3(BJ)": 27.8, "CCSD(T)": 36.7, "ωB97M-V in C-PCM": 31.6}, "energy_without_thermal_terms_by_ωB97M-V_kJ_per_mol": -27.1, "note": "By ωB97M-V, with the thermal terms, it lies under a neighbouring minimum, and so is no barrier from that side.", "centre": "B6", "centre's_charge": 0.96, "centre's_neighbours": [{"atoms": "B6–O5", "group": "OH(Si), which leaves", "length_ang": 1.568, "bond_order": 0.58, "charge": -0.82, "hydrogen_bonds_accepted": 0}, {"atoms": "B6–O7", "group": "OH", "length_ang": 1.441, "bond_order": 0.82, "charge": -0.76, "hydrogen_bonds_accepted": 1, "angle_from_the_leaving_atom": 110}, {"atoms": "B6–O8", "group": "OH", "length_ang": 1.424, "bond_order": 0.88, "charge": -0.8, "hydrogen_bonds_accepted": 0, "angle_from_the_leaving_atom": 109}, {"atoms": "B6–F9", "group": "F", "length_ang": 1.432, "bond_order": 0.69, "charge": -0.51, "hydrogen_bonds_accepted": 0, "angle_from_the_leaving_atom": 103}], "other_changing_bonds": [{"atoms": "O5–H18", "length_ang": 1.158, "bond_order": 0.45}, {"atoms": "O10–H18", "length_ang": 1.261, "bond_order": 0.37}]}, {"point": "intermediate 2", "what": "an adduct", "molecules": "BSiH₆O₆F + 3 H₂O", "free_energy_at_25_C_kJ_per_mol": {"ωB97M-V": 32.5, "PBE0-D3(BJ)": 29.2, "r²SCAN-D4": 24.6, "LC-ωPBE-D3(BJ)": 32.2, "CCSD(T)": 38.2, "ωB97M-V in C-PCM": 29.8}, "energy_without_thermal_terms_by_ωB97M-V_kJ_per_mol": -29.4, "centre": "B6", "centre's_charge": 0.97, "centre's_neighbours": [{"atoms": "B6–O5", "group": "OH(Si), which leaves", "length_ang": 1.572, "bond_order": 0.58, "charge": -0.79, "hydrogen_bonds_accepted": 0}, {"atoms": "B6–O7", "group": "OH", "length_ang": 1.438, "bond_order": 0.83, "charge": -0.78, "hydrogen_bonds_accepted": 1, "angle_from_the_leaving_atom": 110}, {"atoms": "B6–O8", "group": "OH", "length_ang": 1.438, "bond_order": 0.82, "charge": -0.77, "hydrogen_bonds_accepted": 1, "angle_from_the_leaving_atom": 106}, {"atoms": "B6–F9", "group": "F", "length_ang": 1.416, "bond_order": 0.73, "charge": -0.51, "hydrogen_bonds_accepted": 0, "angle_from_the_leaving_atom": 104}]}, {"point": "saddle 3", "what": "Between the two ends of its descents, B6–O5 breaks.", "unstable_mode_per_cm": "205i", "that_mode_mostly_changes": ["O5–B6"], "free_energy_at_25_C_kJ_per_mol": {"ωB97M-V": 38.4, "PBE0-D3(BJ)": 42.5, "r²SCAN-D4": 36.2, "LC-ωPBE-D3(BJ)": 47.0, "CCSD(T)": 43.3, "ωB97M-V in C-PCM": 35.4}, "energy_without_thermal_terms_by_ωB97M-V_kJ_per_mol": -28.6, "centre": "B6", "centre's_charge": 0.99, "centre's_neighbours": [{"atoms": "B6–O5", "group": "OH(Si), which leaves", "length_ang": 1.919, "bond_order": 0.31, "charge": -0.83, "hydrogen_bonds_accepted": 0}, {"atoms": "B6–O7", "group": "OH", "length_ang": 1.386, "bond_order": 0.94, "charge": -0.77, "hydrogen_bonds_accepted": 1, "angle_from_the_leaving_atom": 102}, {"atoms": "B6–O8", "group": "OH", "length_ang": 1.399, "bond_order": 0.91, "charge": -0.74, "hydrogen_bonds_accepted": 1, "angle_from_the_leaving_atom": 102}, {"atoms": "B6–F9", "group": "F", "length_ang": 1.379, "bond_order": 0.79, "charge": -0.48, "hydrogen_bonds_accepted": 0, "angle_from_the_leaving_atom": 98}]}, {"point": "the products' complex", "molecules": "SiH₄O₄ + BH₂O₂F + 3 H₂O", "free_energy_at_25_C_kJ_per_mol": {"ωB97M-V": 13.1, "PBE0-D3(BJ)": 10.1, "r²SCAN-D4": 9.8, "LC-ωPBE-D3(BJ)": 18.8, "CCSD(T)": 11.4, "ωB97M-V in C-PCM": 16.6}, "energy_without_thermal_terms_by_ωB97M-V_kJ_per_mol": -47.1, "centre": "B6", "centre's_charge": 1.07, "centre's_neighbours": [{"atoms": "B6–O5", "group": "OH(Si), which leaves", "length_ang": 4.717, "bond_order": 0, "charge": -0.94, "hydrogen_bonds_accepted": 0}, {"atoms": "B6–O7", "group": "OH", "length_ang": 1.357, "bond_order": 1.01, "charge": -0.75, "hydrogen_bonds_accepted": 1}, {"atoms": "B6–O8", "group": "OH", "length_ang": 1.35, "bond_order": 1.06, "charge": -0.76, "hydrogen_bonds_accepted": 0}, {"atoms": "B6–F9", "group": "F", "length_ang": 1.36, "bond_order": 0.81, "charge": -0.47, "hydrogen_bonds_accepted": 0}]}], "barrier": {"at_25_C_kJ_per_mol": {"ωB97M-V": 50.6, "PBE0-D3(BJ)": 47.3, "r²SCAN-D4": 41.0, "LC-ωPBE-D3(BJ)": 52.5, "CCSD(T)": 60.1, "ωB97M-V in C-PCM": 50.1}, "range_over_the_methods_kJ_per_mol": 19.1, "that_range_as_percent_of_ωB97M-V's_barrier": 38, "by_ωB97M-V_it_runs": "from the separate reactants to saddle 1", "its_parts_by_ωB97M-V_kJ_per_mol": {"energy_in_a_vacuum": -14.6, "the_continuum": 3.2, "zero_point_energy": 6.1, "thermal_enthalpy": -3.5, "minus_T_times_entropy": 59.4}, "the_same_rise_by_the_structures'_B3LYP-D4_kJ_per_mol": 39.1}, "rates": [{"celsius": 25, "barrier_by_ωB97M-V_kJ_per_mol": 50.6, "log10_of_the_rate_per_second_with_1_mol_per_L_of_etchant": {"ωB97M-V": 3.9, "PBE0-D3(BJ)": 4.5, "r²SCAN-D4": 5.6, "LC-ωPBE-D3(BJ)": 3.6, "CCSD(T)": 2.3, "ωB97M-V in C-PCM": 4.0}, "log10_of_the_dilute_rate_constant_from_the_separate_reactants_by_ωB97M-V_L_per_mol_s": 3.9}, {"celsius": 80, "barrier_by_ωB97M-V_kJ_per_mol": 61.6, "log10_of_the_rate_per_second_with_1_mol_per_L_of_etchant": {"ωB97M-V": 3.7, "PBE0-D3(BJ)": 4.2, "r²SCAN-D4": 5.2, "LC-ωPBE-D3(BJ)": 3.5, "CCSD(T)": 2.3, "ωB97M-V in C-PCM": 3.8}}], "another_path": {"mechanism": "associative: the centre takes a new group, and the bond breaks afterwards", "points": ["the reactants' complex", "saddle 1", "intermediate 1", {"point": "saddle 4", "what": "Between the two ends of its descents, B6–O5 breaks and H19 moves from O10 to O5.", "unstable_mode_per_cm": "206i", "that_mode_mostly_changes": ["O5–B6"], "free_energy_at_25_C_kJ_per_mol": {"ωB97M-V": 43.8, "PBE0-D3(BJ)": 46.9, "r²SCAN-D4": 41.9, "LC-ωPBE-D3(BJ)": 50.1, "CCSD(T)": 47.5, "ωB97M-V in C-PCM": 41.6}, "energy_without_thermal_terms_by_ωB97M-V_kJ_per_mol": -12.0, "centre": "B6", "centre's_charge": 1.0, "centre's_neighbours": [{"atoms": "B6–O5", "group": "OH(Si), which leaves", "length_ang": 1.974, "bond_order": 0.28, "charge": -0.85, "hydrogen_bonds_accepted": 0}, {"atoms": "B6–O7", "group": "OH", "length_ang": 1.389, "bond_order": 0.92, "charge": -0.74, "hydrogen_bonds_accepted": 1, "angle_from_the_leaving_atom": 102}, {"atoms": "B6–O8", "group": "OH", "length_ang": 1.385, "bond_order": 0.95, "charge": -0.76, "hydrogen_bonds_accepted": 0, "angle_from_the_leaving_atom": 100}, {"atoms": "B6–F9", "group": "F", "length_ang": 1.372, "bond_order": 0.79, "charge": -0.47, "hydrogen_bonds_accepted": 0, "angle_from_the_leaving_atom": 96}], "other_changing_bonds": [{"atoms": "O5–H19", "length_ang": 1.032, "bond_order": 0.63}, {"atoms": "O10–H19", "length_ang": 1.519, "bond_order": 0.2}]}, "the products' complex"], "barrier_at_25_C_kJ_per_mol": {"ωB97M-V": 50.6, "PBE0-D3(BJ)": 47.3, "r²SCAN-D4": 41.9, "LC-ωPBE-D3(BJ)": 52.5, "CCSD(T)": 60.1, "ωB97M-V in C-PCM": 50.1}}, "other_minima": [{"point": "intermediate 3", "what": "an adduct", "molecules": "BSiH₆O₆F + 3 H₂O", "free_energy_at_25_C_kJ_per_mol": {"ωB97M-V": 6.9, "PBE0-D3(BJ)": 7.4, "r²SCAN-D4": 4.0, "LC-ωPBE-D3(BJ)": 8.7, "CCSD(T)": 10.5, "ωB97M-V in C-PCM": 11.4}, "energy_without_thermal_terms_by_ωB97M-V_kJ_per_mol": -62.1, "centre": "B6", "centre's_charge": 0.97, "centre's_neighbours": [{"atoms": "B6–O5", "group": "O(Si), which leaves", "length_ang": 1.427, "bond_order": 0.83, "charge": -0.9, "hydrogen_bonds_accepted": 0}, {"atoms": "B6–O7", "group": "OH", "length_ang": 1.44, "bond_order": 0.82, "charge": -0.77, "hydrogen_bonds_accepted": 1, "angle_from_the_leaving_atom": 112}, {"atoms": "B6–O8", "group": "OH₂", "length_ang": 1.564, "bond_order": 0.58, "charge": -0.63, "hydrogen_bonds_accepted": 0, "angle_from_the_leaving_atom": 111}, {"atoms": "B6–F9", "group": "F", "length_ang": 1.419, "bond_order": 0.72, "charge": -0.52, "hydrogen_bonds_accepted": 0, "angle_from_the_leaving_atom": 110}]}], "net_reaction": {"about": "That bond's reaction with the neutral reagent, between separate molecules in the continuum with no explicit water, each at 1 mol/L but for water, which is pure. Against eight measured equilibria, ωB97M-V's net reactions are 28 kJ/mol (109%) too favourable for the four in which HF replaces a borate's OH, and 6 (47%) off on average for the rest. Against the NBS tables (Wagman et al., J. Phys. Chem. Ref. Data 11, Suppl. 2, 1982), ωB97M-V in SMD hydrates a lone HF 14 kJ/mol (43%) too weakly, and a water 4 kJ/mol (16%) too strongly, which by itself makes the side with HF too high.", "smiles": "F + OB(O)O[Si](O)(O)O >> OB(O)F + O[Si](O)(O)O", "free_energy_at_25_C_kJ_per_mol": {"ωB97M-V": -24.8, "PBE0-D3(BJ)": -24.6, "r²SCAN-D4": -27.4, "LC-ωPBE-D3(BJ)": -23.5, "CCSD(T)": -23.3, "ωB97M-V in C-PCM": -20.8}, "energy_without_thermal_terms_by_ωB97M-V_kJ_per_mol": -15.8}, "other_saddles_or_held_points": {"about": "These are the structures' own B3LYP-D4 energies, with no thermal terms, above the reactants' complex. None is on the paths above.", "list": [{"between": ["intermediate 3", "intermediate 1"], "is_a_saddle": true, "energy_kJ_per_mol": 5.1, "changing_bonds_ang": ["O–H 1.23", "O–H 1.19"]}, {"between": ["the reactants' complex", "intermediate 3"], "is_a_saddle": true, "energy_kJ_per_mol": 49.4, "changing_bonds_ang": ["B–F 1.86", "F–H 1.20", "O–H 1.16", "O–H 1.03", "O–H 1.53"]}]}, "starts_in_the_search": 9956, "series": ["B–OSi(OH)₃, with OH or F on the centre, in which what changes is the number of F groups on the centre", "B(OH)₂ bound to a bridge, in which what changes is the group that leaves", "B(OH)₂–OSi(OH)₃ with each etchant"], "structures_ang": {"the separate cluster": ["O 2.422 1.452 0.560", "B 1.533 0.458 0.258", "O 1.956 -0.838 0.142", "O 0.203 0.745 0.060", "Si -1.135 -0.137 -0.262", "O -1.400 -1.011 1.094", "O -0.992 -1.056 -1.603", "O -2.360 0.864 -0.652", "H 2.009 2.328 0.617", "H 2.907 -0.954 0.293", "H -2.158 -1.614 1.121", "H -0.351 -1.783 -1.606", "H -2.633 1.546 -0.021"], "the reactants' complex": ["O 0.584 -1.460 -1.310", "Si 1.338 -0.296 -0.443", "O 1.861 0.957 -1.339", "O 2.670 -0.944 0.231", "O 0.293 0.281 0.676", "B -0.692 -0.077 1.556", "O -1.826 0.712 1.536", "O -0.611 -1.122 2.423", "F -1.914 -0.836 -2.122", "O -2.298 1.303 -1.136", "O -0.116 2.738 -1.987", "O 1.754 -2.533 2.267", "H -0.322 -1.277 -1.646", "H 1.191 1.626 -1.618", "H 2.496 -1.589 0.956", "H -2.513 0.435 2.161", "H 0.232 -1.633 2.384", "H -2.096 0.106 -1.693", "H -1.542 1.878 -1.414", "H -2.202 1.185 -0.162", "H -0.177 2.949 -2.933", "H 0.005 3.595 -1.546", "H 2.258 -2.523 3.097", "H 1.626 -3.474 2.060"], "saddle 1": ["O 0.111 0.540 2.280", "Si 0.168 1.610 1.061", "O 0.660 2.989 1.785", "O -1.306 1.819 0.332", "O 1.131 1.190 -0.159", "B 1.830 0.209 -0.860", "O 2.939 0.583 -1.611", "O 1.850 -1.080 -0.312", "F 0.563 -0.073 -2.316", "O -0.088 -1.991 1.330", "O -1.692 0.044 -1.644", "O -2.212 -2.168 -0.372", "H -0.013 -0.416 2.051", "H 0.697 3.804 1.264", "H -2.064 2.083 0.876", "H 2.908 1.513 -1.876", "H 2.442 -1.682 -0.785", "H 0.176 -2.733 1.895", "H 0.670 -1.826 0.713", "H -1.936 -0.821 -1.170", "H -0.608 -0.031 -1.985", "H -1.689 0.745 -0.936", "H -3.042 -2.124 0.127", "H -1.494 -2.182 0.311"], "intermediate 1": ["O -1.835 2.508 1.643", "Si -0.878 1.375 0.940", "O -0.394 0.310 2.076", "O 0.486 2.194 0.485", "O -1.643 0.698 -0.296", "B -1.458 -0.261 -1.372", "O -1.712 -1.611 -0.877", "O -0.092 -0.214 -1.960", "F -2.391 0.068 -2.418", "O 1.766 -1.200 -0.610", "O 2.844 0.814 0.565", "O 0.020 -2.183 1.048", "H -2.726 2.247 1.918", "H -0.224 -0.626 1.810", "H 0.416 2.859 -0.217", "H -1.673 -2.260 -1.594", "H 0.125 0.663 -2.310", "H -0.708 -2.129 0.363", "H 1.011 -0.764 -1.213", "H 2.255 -0.424 -0.149", "H 3.535 1.248 0.040", "H 2.068 1.426 0.545", "H 1.245 -1.687 0.104", "H -0.037 -3.051 1.477"], "saddle 2": ["O -1.516 -2.291 -0.680", "Si -1.509 -1.092 0.427", "O -3.082 -0.902 0.799", "O -0.610 -1.439 1.732", "O -0.902 0.270 -0.319", "B -0.851 1.716 0.283", "O 0.496 2.027 0.691", "O -1.342 2.642 -0.681", "F -1.669 1.607 1.453", "O 0.618 0.012 -2.180", "O 1.757 -0.190 1.531", "O 2.546 -1.197 -0.889", "H -0.716 -2.823 -0.804", "H -3.316 -0.119 1.321", "H 0.303 -1.045 1.770", "H 0.994 2.461 -0.015", "H -2.197 2.371 -1.043", "H -0.210 0.142 -1.238", "H 1.407 -0.475 -1.776", "H 0.251 -0.565 -2.870", "H 2.340 -0.050 2.292", "H 1.387 0.702 1.284", "H 3.443 -0.905 -1.112", "H 2.376 -0.856 0.024"], "intermediate 2": ["O -0.744 0.423 2.049", "Si -0.007 1.507 1.102", "O 1.497 1.912 1.565", "O -1.027 2.775 1.080", "O 0.169 0.874 -0.450", "B 1.479 0.297 -1.100", "O 2.600 1.128 -0.754", "O 1.612 -1.038 -0.582", "F 1.206 0.329 -2.490", "O -0.069 -2.048 1.253", "O -1.861 0.036 -1.540", "O -2.402 -2.164 -0.170", "H -0.510 -0.532 1.902", "H 2.173 1.735 0.864", "H -0.722 3.617 0.710", "H 2.657 1.911 -1.323", "H 2.495 -1.402 -0.732", "H 0.628 -1.791 0.592", "H 0.323 -2.723 1.827", "H -2.600 0.658 -1.442", "H -2.129 -0.802 -1.052", "H -0.745 0.519 -0.948", "H -1.574 -2.260 0.362", "H -2.448 -2.960 -0.722"], "saddle 3": ["O 3.040 0.135 0.756", "Si 1.664 1.000 0.910", "O 1.269 1.916 -0.374", "O 1.944 1.978 2.184", "O 0.447 -0.095 1.199", "B 0.449 -1.814 0.347", "O 1.272 -1.601 -0.748", "O -0.917 -2.032 0.140", "F 1.043 -2.533 1.362", "O 0.148 0.406 -2.313", "O -1.898 1.062 1.244", "O -2.289 -0.092 -1.217", "H 2.954 -0.632 0.161", "H 0.858 1.455 -1.152", "H -0.484 0.294 1.270", "H 0.864 -1.048 -1.449", "H -1.391 -2.276 0.949", "H 1.404 2.774 2.296", "H 0.214 0.586 -3.263", "H -0.813 0.308 -2.107", "H -2.520 0.727 1.908", "H -2.248 0.753 0.376", "H -3.103 -0.362 -1.669", "H -1.911 -0.909 -0.810"], "the products' complex": ["O -0.026 2.275 2.417", "Si 0.519 1.471 1.094", "O 2.092 1.813 0.885", "O 0.368 -0.159 1.286", "O -0.346 2.005 -0.179", "B 0.813 -2.412 -1.363", "O 1.613 -1.721 -0.512", "O -0.531 -2.528 -1.342", "F 1.455 -3.075 -2.362", "O 3.406 0.382 -0.987", "O -1.961 -1.230 0.566", "O -2.923 1.102 -0.486", "H 0.331 2.033 3.285", "H 2.597 1.324 0.180", "H -0.537 -0.558 1.174", "H 1.149 -1.193 0.188", "H -1.019 -2.055 -0.622", "H 2.861 -0.435 -0.984", "H 3.303 0.749 -1.879", "H -1.284 1.719 -0.291", "H -2.458 -0.460 0.197", "H -2.580 -1.721 1.129", "H -3.596 1.596 0.009", "H -3.246 1.080 -1.402"], "saddle 4": ["O -1.285 2.249 -0.353", "Si -0.272 1.323 -1.236", "O -0.777 1.423 -2.788", "O 1.248 1.902 -1.029", "O -0.248 -0.230 -0.727", "B -1.908 -1.116 -0.132", "O -1.822 -1.001 1.249", "O -2.850 -0.355 -0.805", "F -1.590 -2.363 -0.609", "O 1.766 -1.407 0.301", "O 3.283 0.870 0.586", "O 0.349 -2.185 2.518", "H -2.215 1.973 -0.331", "H -0.383 0.834 -3.450", "H 1.493 2.749 -1.433", "H -2.160 -0.160 1.589", "H -2.942 -0.590 -1.740", "H 0.558 -1.718 3.341", "H 0.591 -0.685 -0.334", "H 2.392 -0.675 0.517", "H 3.254 1.277 1.465", "H 2.597 1.341 0.064", "H -0.464 -1.749 2.173", "H 1.385 -1.706 1.162"], "intermediate 3": ["O -1.553 2.434 1.836", "Si -0.625 1.198 1.280", "O -0.334 0.201 2.541", "O 0.782 1.873 0.783", "O -1.376 0.451 0.062", "B -1.221 -0.521 -0.971", "O -1.353 -1.864 -0.471", "O 0.186 -0.396 -1.641", "F -2.118 -0.251 -2.037", "O 2.112 -1.296 -0.177", "O 0.835 2.164 -1.988", "O 0.305 -2.275 1.607", "H -2.400 2.218 2.253", "H -0.073 -0.728 2.326", "H 0.862 2.091 -0.172", "H -1.319 -2.525 -1.178", "H 0.419 0.544 -1.892", "H -0.368 -2.299 0.877", "H 0.960 -0.751 -1.070", "H 2.587 -0.547 0.216", "H 0.165 2.748 -2.379", "H 1.661 2.363 -2.458", "H 1.622 -1.715 0.572", "H 0.244 -3.118 2.081"]}, "run_times": ["search by a learned potential (OrbMol-v2) plus a model of solvation (24 atoms): 698 s on 32 vCPUs (AMD EPYC).", "convergence of saddles, with the descents to their ends, by B3LYP-D4 in C-PCM water, in PySCF, 6 runs (24 atoms): 380 to 912 s each on 8 vCPUs (AMD EPYC, Intel Xeon).", "relaxation of the lowest candidates by B3LYP-D4 in C-PCM water, in PySCF, 5 runs (24 atoms): 300 to 484 s each on 8 vCPUs (AMD EPYC).", "vibrations by B3LYP-D4 in C-PCM water, in PySCF, 10 runs (13 to 24 atoms): 165 to 902 s each on 16 vCPUs (AMD EPYC, Intel Xeon).", "search by a learned potential (OrbMol-v2) plus a model of solvation, 2 runs (11 to 13 atoms): 172 to 238 s each on 16 vCPUs (AMD EPYC).", "relaxation of the lowest candidates by B3LYP-D4 in C-PCM water, in PySCF, 5 runs (2 to 13 atoms): 12 to 233 s each on 4 vCPUs (AMD EPYC).", "vibrations by B3LYP-D4 in C-PCM water, in PySCF, 4 runs (2 to 11 atoms): 7 to 113 s each on 4 vCPUs (AMD EPYC).", "search by a learned potential (OrbMol-v2) plus a model of solvation, 3 runs (2 to 9 atoms): 11 to 208 s each on 4 vCPUs (AMD EPYC).", "def2-TZVPD single points in PySCF, in four functionals in SMD water, and in ωB97M-V also in C-PCM and a vacuum, 14 runs (2 to 24 atoms): 11 to 893 s each on 4 vCPUs (AMD EPYC, Intel Xeon)."]}